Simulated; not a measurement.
{"formula": "KLiPuO3", "space_group": "P2_1/m", "property": "band gap", "method": {"name": "HSE06, without phonons or spin–orbit coupling", "program": "dft", "known_error": "We have no test on such magnets, and in our tests on four magnetic dioxides of actinides HSE06 missed the measured gap by 0.3 eV on average."}, "notes": ["The least direct gap is taken within one spin.", "HSE06's band edges were sought on its k-mesh, at points where the ground state's bands lie at or near their edges, and where its own levels pointed to a narrower gap. So a place that symmetry doesn't fix is usually taken from those bands, and is only rough.", "Spin–orbit coupling, which is left out, splits a partly filled f shell, and may change this gap markedly.", "Coordinates of k are in the reciprocal axes of the conventional cell.", "The remaining notes are on the crystal's structure and ground state.", "A partly filled 5f shell has several states in r²SCAN, and a calculation can end in one that is up to 0.1 eV per atom above the lowest, with another gap and another ranking of the magnetic orders.", "r²SCAN puts the filled 5f levels of plutonium too high and the empty ones too low, so the real gap may be much wider than r²SCAN's, as it was by 1.5 to 2 eV in our tests of three dioxides.", "r²SCAN can choose the wrong magnetic order, or give one to a crystal that really has none."], "caution": "The crystal's structure or ground state is in some doubt; see the notes after the results.", "structure": {"cell": {"a": 7.444, "b": 3.537, "c": 7.53, "beta": 105.26}, "sites": [["K", "2e", 0.2517, 0.25, 0.2971], ["Li", "2e", 0.9067, 0.25, 0.4282], ["Pu", "2e", 0.3377, 0.25, 0.823], ["O", "2e", 0.0515, 0.25, 0.6748], ["O", "2e", 0.6399, 0.25, 0.3502], ["O", "2e", 0.6459, 0.25, 0.9698]], "relaxed_in": "r²SCAN", "starting_structure": "a calculated one from the Alexandria database"}, "values": {"band_gap_eV": 2.65, "gap_type": "indirect", "valence_top_at": "zone-boundary point k = (0, 0, 0.5)", "conduction_bottom_at": "near k = (0.33, 0.25, −0.5)", "least_direct_gap_eV": 2.86, "least_direct_gap_at": "zone-boundary point k = (0, 0, 0.5)", "band_gap_with_spin_orbit_eV": null}, "ground_state": {"method": "r²SCAN", "program": "dft", "energy_above_hull_meV_per_atom": 44, "band_gap_eV": 0.79, "band_gap_with_spin_orbit_eV": 0.68, "magnetic_order": "ferromagnetic", "kind_of_order_is_decided_in_this_method": false}, "notes_on_the_results": {"notes": ["Both edges belong to the majority spin.", "HSE06 with spin–orbit coupling isn't set up here for magnets. The change that the coupling makes in r²SCAN would leave a gap of 2.55 eV, but what it does to this partly filled shell there needn't hold in HSE06.", "The remaining notes are on the crystal's structure and ground state.", "The ground state's moments on plutonium are the spins alone, without the orbital moments that spin–orbit coupling brings. The real moments on plutonium, and their order, may be quite different, or they may vanish.", "The magnetic order is undecided, since the lowest states are too close to rank with confidence."]}, "run_times": {"this_property": ["HSE06 single point with band energies, 2 runs (12 atoms, 48 k-points, bands at 7 k-points, spin-polarised): 3.5 to 5.4 min each on 16 vCPUs (Intel Xeon).", "PBEsol+U single point, 2 runs (12 atoms, 18 k-points, spin-polarised): 9 to 14 s each on 4 vCPUs (Intel Xeon).", "PBEsol+U search for the lowest filling of the orbitals (12 atoms, 18 k-points, spin-polarised, light settings): 52 s on 4 vCPUs (Intel Xeon).", "Together these used 2.5 vCPU-hours."]}}